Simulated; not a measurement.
{"formula": "GdYZn2As2O2", "space_group": "P4mm", "property": "magnetocrystalline anisotropy and orbital moments", "method": {"name": "r²SCAN with spin–orbit coupling, in the projected form, by second variation, and then self-consistently", "program": "dft", "known_error": "On insulators of Gd and Eu in our tests, the results that passed our checks missed the measured anisotropy by up to 0.4 meV for each such atom. r²SCAN has no unique form for spins that can tilt. On 60 random magnets with small cells, in the DFT code but with older PAW data and coarser k-meshes, the spin–orbit part in its multicollinear form, which we trust less, differed from the projected form's by a median of 21%, and had the other sign for 6."}, "notes": ["In the calculated order, spins are opposed in all of the Gd–Gd pairs at 3.95 Å and in none at 5.59 Å. The real crystal's pattern can be another.", "A half-filled f shell has next to no orbital moment, so its own anisotropy is small. In our tests on gadolinium and on compounds of it and of europium, the results that passed our checks missed the measured anisotropy by up to 0.4 meV for each such atom in insulators, in r²SCAN, and by up to 1.8 in metals, in PBEsol.", "The anisotropy is for 0 K, and includes the dipolar energy. We haven't tested the orbital moments against measurements.", "The remaining notes are on the crystal's structure and ground state.", "The gap in r²SCAN is typically 20 to 30% too narrow, by our tests.", "r²SCAN can choose the wrong magnetic order, or give one to a crystal that really has none."], "caution": "Some of these results are doubtful; see the notes after them.", "structure": {"cell": {"a": 3.953, "c": 8.9}, "sites": [["Gd", "1a", 0, 0, 0], ["Y", "1b", 0.5, 0.5, 0.2479], ["Zn", "2c", 0.5, 0, 0.6257], ["As", "1a", 0, 0, 0.4467], ["As", "1b", 0.5, 0.5, 0.8051], ["O", "2c", 0.5, 0, 0.128]], "relaxed_in": "r²SCAN", "starting_structure": "a calculated one from the Open Quantum Materials Database"}, "values": {"anisotropy_constant_MJ_per_m3": 0.12, "anisotropy_energy_meV_per_magnetic_atom": 0.1, "easy_axis": "c", "direction_is_clear_of_the_known_error": false, "orbital_moments_μB": {"spins along c": {"Gd": 0.018}, "spins along a": {"Gd": 0.017}}}, "ground_state": {"method": "r²SCAN", "program": "dft", "energy_above_hull_meV_per_atom": 1, "magnetic_order": "antiferromagnetic"}, "notes_on_the_results": {"notes": ["Spin–orbit coupling is added to the collinear state by second variation, and then self-consistently. In r²SCAN the spin moments within atomic spheres are Gd ±6.85 μB. Without spin–orbit coupling, and on a rough k-mesh, the gap is about 1.5 eV. With the coupling, the narrowest in the self-consistent runs is 1.40 eV.", "The easy axis comes out as c. Spins at right angles to it, along a, cost 0.101 meV per magnetic atom more, so K = 0.116 MJ/m³, to within about 0.002 from the k-points and their smearing. K is less than semilocal functionals can miss by for half-filled f shells, so which direction is easier isn't settled.", "In meV per magnetic atom, the energy along a less that along c is made of +0.019 from spin–orbit coupling in second variation, −0.002 from making it self-consistent and +0.084 from the dipolar fields between the atoms (without a sample's shape). Half the change in each element's spin–orbit energy is Gd −0.007, Y +0.003, Zn +0.000, As −0.014, O +0.007. That splits what two elements cause together equally between them, and would add up to the first part if second order were exact. Here the shares add up to −0.011, which is far from it, so they are at best a rough guide to which element causes the anisotropy.", "Orbital moments are means over a site's atoms, projected on orthogonalised (Löwdin) atomic orbitals, in second variation, and positive where parallel to the atom's spin.", "The dipolar part is summed over the spin density of the run without spin–orbit coupling. It leaves out each atom's field on itself, taking an atom to be all the points that lie nearest to it. With touching spheres as the atoms, it would be +0.085 meV per magnetic atom, in place of +0.084.", "In its projected form, r²SCAN sees the spin density only along the direction that is being tested, so a tilt of the spins away from that direction has no exchange field.", "The finest k-mesh has 256 points, with a smearing of 0.05 eV. The directions are compared by their free energies at that smearing. The PAW data and the cutoff, of 594 eV, are the defaults of the DFT code."]}, "run_times": {"this_property": ["r²SCAN single point (16 atoms, 32 k-points, spin-polarised): 16 s on 16 vCPUs (Intel Xeon).", "NumPy and SciPy, dipolar sum over the spin density: 9 s on 16 vCPUs (Intel Xeon).", "r²SCAN single point with force-theorem magnetic anisotropy, continued from the converged state, 2 runs (16 atoms, 32 k-points, spin-polarised): 51 s and 1.9 min (256-point k-mesh for the non-self-consistent bands) on 16 vCPUs (Intel Xeon).", "r²SCAN+SOC single point, 2 runs (16 atoms, 256 k-points, non-collinear): 2.5 to 3.3 min each on 16 vCPUs (Intel Xeon).", "Together these used 2.4 vCPU-hours."]}}